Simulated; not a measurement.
{"formula": "LaCuOS", "space_group": "P4/nmm", "property": "point defect", "of": {"defect": "Cu on La's site"}, "method": {"name": "r²SCAN supercell at one k-point, searched from several starting structures in PBEsol, corrected for its size, and set against HSE06's band edges", "program": "VASP 6.6.1, with our DFT code for the band edges and the permittivity, and pydefect 0.10.1 for the correction"}, "notes": ["Charges from 0 to −4 were calculated, in a supercell of 64 atoms whose images lie 11.3 Å apart. There, at one mean-value k-point, away from Γ, VASP relaxed 16 defect structures with PBEsol, and then, with r²SCAN, the best at each charge that the defect held. A relaxation stops, often at its first step in the second functional, once it is predicted to gain under 4 meV more in the first or 8 meV in the second, and that gain is counted. One that runs out of steps may have up to 50 meV left. The size correction (after Kumagai and Oba) uses a static permittivity of 17 to 23 by axis.", "Each charge's spin was chosen at a k-point that splits degenerate levels, and in PBEsol unless another came close there, so a higher one may be the true one. Only the nearest neighbours are listed, so longer bonds may be left out.", "The remaining notes are on the crystal's structure and ground state.", "r²SCAN puts Cu's and Ag's filled d levels too high, so such a compound's gap is typically 0.6 to 1.1 eV too narrow, and can close."], "caution": "Some of these results are doubtful; see the notes after them.", "structure": {"origin_choice": 2, "cell": {"a": 3.98, "c": 8.536}, "sites": [["La", "2c", 0.25, 0.25, 0.3515], ["Cu", "2a", 0.75, 0.25, 0], ["O", "2b", 0.75, 0.25, 0.5], ["S", "2c", 0.25, 0.25, 0.8419]], "relaxed_in": "r²SCAN", "starting_structure": "a measured one from the Crystallography Open Database"}, "values": {"stable_charges": null, "transition_levels": null, "formation_energy_with_fermi_level_at_valence_band_top_eV": null, "formation_energy_with_fermi_level_in_mid_gap_eV": null}, "ground_state": {"method": "r²SCAN", "program": "our DFT code", "energy_above_hull_meV_per_atom": 0, "magnetic_order": "none"}, "notes_on_the_results": {"notes": ["The band edges are HSE06's, by our DFT code, 2.9 eV apart. Aligned by the mean electrostatic potential, HSE06's valence-band top lies 0.67 eV below r²SCAN's, and its conduction-band bottom 0.27 eV above r²SCAN's, whose gap is 1.96 eV with the supercell's settings. Unless it is said below, a deep level stays put while those edges move, so its depth changes by that edge's shift.", "The defect's levels aren't settled, since at a charge of 0 a run didn't finish or didn't settle.", "The study goes on without counting those runs of the defect, so none of the numbers below is settled. That leaves no calculated state at a charge of 0, though one there may be stable. It may lie far lower, so any formation energy below may be far too high, and any charge beyond those that were calculated is a guess. As the Fermi level rises through the gap, the defect's charge goes from 0 to −1, then −2, then −3, then −4. (0/−1) isn't settled: at a charge of 0, a state that holds its hole may be missing. (−1/−2) lies 1.91 eV above the valence-band top and 0.98 eV below the conduction-band bottom. (−2/−3) lies 2.41 eV above the valence-band top and 0.48 eV below the conduction-band bottom. (−3/−4) lies 2.57 eV above the valence-band top and 0.33 eV below the conduction-band bottom. It isn't known whether the defect can turn positive.", "At a charge of −2, it has 4 O at 2.02 to 2.19 Å, where La had 4 O at 2.36 Å and 4 S at 3.26 Å (of which 4 S are now 3.85 to 3.87 Å away), and lies 0.9 Å off the site, and 2 Cu atoms have moved 0.8 Å towards the defect's site. At a charge of −3, with one unpaired electron and 48% of the atoms' spin on three Cu, it has 4 O at 2.22 to 2.27 Å and 2 Cu at 2.50 Å, where La had 4 O at 2.36 Å and 4 S at 3.26 Å (of which 4 S are now 3.64 Å away), and lies 0.4 Å off the site, and 2 Cu atoms have moved 1.4 Å towards the defect's site. At a charge of −1, with one unpaired electron and 62% of the atoms' spin on one Cu, it has 4 O at 1.96 Å, where La had 4 O at 2.36 Å and 4 S at 3.26 Å (of which 4 S are now 3.96 Å away), and lies 1.1 Å off the site, and 2 Cu atoms have moved 0.7 Å towards the defect's site. At a charge of −4, it has 2 O at 1.99 to 2.13 Å, 1 Cu at 2.29 Å and 1 S at 3.22 Å, where La had 4 O at 2.36 Å and 4 S at 3.26 Å (of which 2 O are now 2.82 to 2.91 Å away and 3 S are now 3.48 to 4.12 Å away), and lies 0.6 Å off the site, and 2 Cu atoms have moved 1.6 to 1.9 Å towards the defect's site.", "Formation energy, not settled: 0.72 eV with the Fermi level in mid-gap (2.12 eV or less at the valence-band top and −2.52 eV at the conduction-band bottom), under the conditions of growth that favour the defect most, with chemical potentials, counted from the elements at 0 K, of 0.00 eV for Cu and −6.11 eV for La, in equilibrium with elemental Cu, solid Cu₃S₂ (structure by analogy) and solid La₂O₂(SO₄) from the Materials Project. Under the conditions that favour it least, it costs 0.90 eV more. Where the energy is below zero, the defect would form until it had moved the Fermi level.", "At a charge of −2 the defect can capture a hole from the valence-band top, which frees 1.91 eV. Its luminescence isn't settled, since its levels aren't, so these numbers are only for information. The atoms then move, by 2.5 amu^½ Å in mass-weighted distance, and give 0.79 eV to phonons, so the emission peaks at 1.12 eV. Of that relaxation, 0.21 eV is the correction for the cell's size, mostly for the ions' polarisation beyond it. The motion and its forces are only those within the cell. By the forces that set off that motion, the phonons' mean energy is 41 meV, and so the Huang–Rhys factor is 19. That makes the band 0.42 eV wide at half its height in the cold, and 0.52 eV at 300 K. The two states' parabolas cross 0.40 eV up, which is the classical barrier to capture without light. Any error in HSE06's gap passes into these energies.", "Where Cu has a partly filled d or f shell, its levels are less sure, since r²SCAN misplaces such a shell. Much of the conduction-band bottom lies on La, whose 4f levels r²SCAN misplaces, so the defect's levels are less sure than usual. Not every starting structure settled in the search for a distortion that traps a hole at a charge of −4, so a lower state at a charge of −3 may have been missed.", "These further numbers aren't settled. At a charge of −3 the search for a trapped hole found one that is bound by 2.43 eV, but without the hole that structure relaxes in PBEsol to 0.69 eV below the counted one at −4."], "on_the_method": {"known_error": "This sort of defect wasn't checked systematically, but donors' levels deeper than 0.1 eV were 0.4 eV from measured ones on average, and anion vacancies' 0.6 eV; formation energies were 0.5 eV off for Schottky and Frenkel pairs, nearly all in halides, and a like calculation of neutral oxygen vacancies was 0.8 eV off."}}, "run_times": {"this_property": ["Our DFT code, r²SCAN single point (8 atoms, 64 k-points): 6 s on 4 vCPUs (AMD EPYC).", "Our DFT code, HSE06 single point (8 atoms, 64 k-points): 16 s on 16 vCPUs (AMD EPYC).", "Our DFT code, r²SCAN single point with band energies (8 atoms, 128 k-points, bands at 4 k-points): 6 s on 4 vCPUs (AMD EPYC).", "Our DFT code, r²SCAN DFPT Γ-point phonons, permittivity and Born charges with their ground state (8 atoms, 100 k-points, further k-points of its own for the field's response): 33 s on 16 vCPUs (AMD EPYC).", "pydefect, finite-size charge corrections, 28 runs: 2 to 4 s each on 4 vCPUs, summing to 89 s.", "Its runs, timed or not, include those on the perfect crystal, and any on an element, but not those behind its hull of competing phases."]}}